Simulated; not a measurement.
{"series": "ZrO2 with 1 Be on cation sites and 1 anion vacancy, in a cell of 32 formula units, as a (111) film", "what_changes": "the strain", "about": "These values are gathered from the members' own records, and the series may have further members that aren't given here. A pair of members is compared in the methods that have both. The methods disagree on it if two put it in opposite orders, each by more than any stated margin, and it's otherwise too close to tell if one is within that margin. Signs are counted likewise. A percentage is null where the mean size is within the margin. Agreement between methods doesn't show that they're right.", "quantities": [{"quantity": "the monoclinic (P2₁/c) phase's energy over that of the polar phase in the film's named orientation, in meV per formula unit"}, {"quantity": "the tetragonal (P4₂/nmc) phase's energy over that of the polar phase in the film's named orientation, in meV per formula unit"}, {"quantity": "the best-oriented polar phase's energy over that of the polar phase in the film's named orientation, in meV per formula unit"}, {"quantity": "the polar phase's gap, in eV", "methods_and_checks": ["DFT, from structures that the learned potential PET-MAD proposed. Each semilocal functional has its own relaxations, and any other method is a single point on those of r²SCAN+rVV10. A film is a bulk cell, strained from its own composition's stress-free polar phase. The gap counts a defect's level. The nearest checks against measurements follow. The HSE06 gap, against a film of Hf0.5Zr0.5O2: 6% too high on 1 value (mark 10%). This met our marks."], "agreement": {"margin": 0.03, "all methods": {"on_each_pair's_order": {"agree": 3, "disagree": 0}}, "r²SCAN against r²SCAN+rVV10": {"on_each_pair's_order": {"agree": 3, "disagree": 0}, "mean_difference": 0.0667, "mean_absolute_difference_as_percent_of_the_mean_size": 1.7}, "PBEsol against r²SCAN+rVV10": {"on_each_pair's_order": {"agree": 3, "disagree": 0}, "mean_difference": -0.42, "mean_absolute_difference_as_percent_of_the_mean_size": 10.4}, "LDA against r²SCAN+rVV10": {"on_each_pair's_order": {"agree": 3, "disagree": 0}, "mean_difference": -0.44, "mean_absolute_difference_as_percent_of_the_mean_size": 10.9}, "HSE06 against r²SCAN+rVV10": {"on_each_pair's_order": {"agree": 3, "disagree": 0}, "mean_difference": 1.14, "mean_absolute_difference_as_percent_of_the_mean_size": 28.2}}}, {"quantity": "the barrier to uniform reversal by the tetragonal structure, in meV per formula unit"}, {"quantity": "the barrier to uniform reversal across the cation planes, in meV per formula unit"}, {"quantity": "the barrier on the lowest free path found, in meV per formula unit"}, {"quantity": "the polarisation that reverses by the tetragonal structure, in μC/cm²", "methods_and_checks": ["DFT, from structures that the learned potential PET-MAD proposed. Each semilocal functional has its own relaxations, and any other method is a single point on those of r²SCAN+rVV10. A film is a bulk cell, strained from its own composition's stress-free polar phase. The nearest checks against measurements follow, for r²SCAN+rVV10. The polarisation by the tetragonal route, against spontaneous ones inferred from Y-doped HfO2 films: 12% off on 3 values (mark 20%). This met our marks. That polarisation, against √3 times the remanent one of (111) HfO2 films with Ce, Y or Zr: 2.1 times as large on 5 values (mark 20%); the changes are 46% off; 2 of 2 go the right way. This missed our marks. A remanent value counts only the part of a film that is polar and switches."], "agreement": {"margin": 0.3, "all methods": {"on_each_pair's_order": {"agree": 3, "disagree": 0}}, "r²SCAN against r²SCAN+rVV10": {"on_each_pair's_order": {"agree": 3, "disagree": 0}, "mean_difference": -2.43, "mean_absolute_difference_as_percent_of_the_mean_size": 5.1}, "PBEsol against r²SCAN+rVV10": {"on_each_pair's_order": {"agree": 3, "disagree": 0}, "mean_difference": 0.567, "mean_absolute_difference_as_percent_of_the_mean_size": 1.2}, "LDA against r²SCAN+rVV10": {"on_each_pair's_order": {"agree": 3, "disagree": 0}, "mean_difference": 2.6, "mean_absolute_difference_as_percent_of_the_mean_size": 5.4}}}, {"quantity": "the polarisation that reverses across the cation planes, in μC/cm²", "methods_and_checks": ["DFT, from structures that the learned potential PET-MAD proposed. Each semilocal functional has its own relaxations, and any other method is a single point on those of r²SCAN+rVV10. A film is a bulk cell, strained from its own composition's stress-free polar phase. The nearest checks against measurements follow, for r²SCAN+rVV10. The polarisation by the tetragonal route, against spontaneous ones inferred from Y-doped HfO2 films: 12% off on 3 values (mark 20%). This met our marks. That polarisation, against √3 times the remanent one of (111) HfO2 films with Ce, Y or Zr: 2.1 times as large on 5 values (mark 20%); the changes are 46% off; 2 of 2 go the right way. This missed our marks. A remanent value counts only the part of a film that is polar and switches."], "agreement": {"margin": 0.3, "all methods": {"on_each_pair's_order": {"agree": 2, "disagree": 0, "too_close_to_tell": 1}}, "r²SCAN against r²SCAN+rVV10": {"on_each_pair's_order": {"agree": 2, "disagree": 0, "too_close_to_tell": 1}, "mean_difference": 1.67, "mean_absolute_difference_as_percent_of_the_mean_size": 2.3}, "PBEsol against r²SCAN+rVV10": {"on_each_pair's_order": {"agree": 3, "disagree": 0}, "mean_difference": 0.3, "mean_absolute_difference_as_percent_of_the_mean_size": 0.5}, "LDA against r²SCAN+rVV10": {"on_each_pair's_order": {"agree": 3, "disagree": 0}, "mean_difference": 0.633, "mean_absolute_difference_as_percent_of_the_mean_size": 1.4}}}]}